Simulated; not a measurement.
{"material": "amorphous SiO₂/largely crystalline HfO₂ with an oxide layer of 50% Al and 50% Ra", "family": "dipole layers between amorphous silica and largely crystalline hafnia", "design": {"dopant": "Ra", "codopant": "Al", "share": 50}, "added_cations_1e14_per_cm2": {"Al": 3.63, "Ra": 3.63}, "method": "Learned potentials made this structure. NEP89 quenched the two films, and PET-MAD relaxed them, and then, with every mass set to 25 u, melted the middle of the stack at 5000 K, held it at 3200 K for 4.5 ps, cooled it to 1400 K in 9 ps and then to 100 K, and relaxed it. r²SCAN at 500 eV (PAW, Γ point, dipole correction) then relaxed it for up to 12 steps, towards 0.12 eV/Å. Atoms tagged 0 stayed where the potentials put them, and those tagged 2 moved as one body. The undoped stacks' and crystalline oxides' values were calculated beforehand in the DFT code, with the same PAW files. A threshold shift is the vacuum step of a blank, which is the same stack with a layer of HfO₂, less this stack's.", "check_against_measurements": "This method missed its check: for six elements, differences between mean shifts were 0.32 V off, where 0.25 was allowed and predicting no change gives 0.44. That supports a large change's direction, and not its size. The other quantities are unchecked. Measured with Al alone, in other stacks: +40 mV for each 10¹⁴/cm² (Suarez-Segovia et al., IEEE Electron Device Letters), and +0.12 V for 0.56 nm of its oxide (Zheng et al., IEEE Transactions on Electron Devices, 2022). No measured shift was compared for Ra.", "limits": "There is no silicon channel, gate metal or fixed charge, and the layer was put at the interface by hand. The potentials have no explicit long-range electrostatics. PET-MAD's energies favour large dipoles more than r²SCAN's do, so it probably exaggerates differences between layers. The slab's free faces can set its gap. The melt's height is fixed by an assumed volume for each oxide, which the added thickness mostly repeats.", "note": "This is one small glass. Its step scatters from glass to glass by 0.6 to 1.2 V, depending on the layer, so only the mean of many is a prediction. A state's shares are as the DFT code divides it among the atoms, and another division would give other shares.", "zero_of_the_shifts": "The blank only adds HfO₂ to HfO₂, which should shift nothing, yet its vacuum step lies 0.26 ± 0.05 V from that of the stack with no layer, for an unknown cause. So the zero of these shifts is unsure by about that much, and those from the blank were mostly more negative than the measured ones.", "threshold_shift_of_all_cells_V": {"mean": -0.494, "standard_error": 0.077, "cells": 127, "mean_from_the_stack_with_no_layer": -0.227}, "r2SCAN": {"vacuum_step_hafnia_less_silica_eV": -1.862, "slab_gap_eV": 3.417, "highest_filled_state_shares": {"O": 0.93, "Si": 0.04, "Hf": 0.0, "Al": 0.0, "Ra": 0.02}, "lowest_empty_state_shares": {"O": 0.37, "Si": 0.0, "Hf": 0.62, "Al": 0.0, "Ra": 0.02}, "threshold_shift_V": 0.217, "largest_force_left_eV_per_angstrom": 0.109, "dopants": {"Al": {"effective_coordination_number": 4.11, "oxygen_bond_angstrom": 1.786, "share_of_its_oxygens_on_Si": 0.38, "share_of_its_oxygens_on_Hf": 0.54}, "Ra": {"effective_coordination_number": 5.77, "oxygen_bond_angstrom": 2.83, "share_of_its_oxygens_on_Si": 0.22, "share_of_its_oxygens_on_Hf": 0.74}}, "Si_O_Si_bridges": 44, "oxygens_on_one_Si": 8, "O_O_bonds": 0}, "structure_from_the_learned_potentials": {"cell_angstrom": [10.5, 10.5, 29.0], "elements": "O Si Si O O Si Si O O Si O O Si O O O O O Si O O O O O O O O O Si O O Si O O O Si Si O O O Si O O O Si O O Si O O Si Si Si O Si O O O O Si O O Si Si Si O Si Si O O O O O O Hf O Hf Hf O O O O Hf Hf O Hf O O O O O O Hf Hf O O Hf Hf O O Hf O O Hf Hf O O O O Hf Hf O O Hf O O Hf O O O O O Hf O O Hf O Hf O Hf O O O O Hf O O O Hf O O O O Hf O Al Ra O Al O O Al Ra O O O Al O Ra Ra O O", "tags": "011101000001011010001111010101010000000011110111101000111001010111011001112211222121221112221211221122122221111211211122121212111222221211221121111111111111111111", "positions_angstrom": [[0.079, 10.281, 7.522], [10.311, 5.55, 12.176], [7.757, 5.614, 10.598], [0.958, 3.737, 9.655], [1.404, 2.57, 7.318], [6.887, 3.192, 9.02], [5.028, 10.358, 6.886], [2.867, 2.865, 5.208], [10.083, 4.404, 7.542], [9.795, 4.608, 5.93], [2.537, 8.238, 8.29], [8.201, 2.618, 9.805], [1.362, 2.436, 5.697], [8.88, 8.874, 11.628], [4.122, 0.378, 10.554], [9.0, 10.304, 5.363], [7.525, 7.146, 10.169], [5.268, 10.115, 8.465], [1.043, 3.939, 8.118], [8.203, 4.44, 5.579], [8.516, 9.236, 9.029], [7.096, 5.382, 12.061], [0.103, 2.488, 11.615], [0.754, 9.615, 12.666], [4.459, 1.349, 6.583], [1.196, 9.181, 15.307], [0.972, 0.906, 5.306], [4.209, 8.208, 10.247], [0.024, 10.211, 5.884], [1.832, 6.694, 10.029], [4.045, 9.175, 6.353], [4.461, 1.958, 10.761], [6.815, 3.069, 7.362], [0.403, 8.743, 5.363], [2.076, 5.134, 7.723], [9.358, 0.05, 8.574], [3.682, 5.298, 7.945], [0.218, 3.483, 5.17], [10.279, 6.094, 5.48], [7.656, 1.917, 5.243], [3.425, 6.786, 10.43], [1.918, 0.889, 14.313], [9.37, 5.344, 10.858], [2.946, 2.707, 10.926], [0.621, 7.326, 6.103], [4.043, 5.563, 9.531], [5.313, 7.184, 14.216], [4.982, 9.628, 9.983], [6.434, 9.47, 10.703], [2.228, 7.192, 5.893], [1.78, 9.848, 13.929], [4.264, 2.882, 6.054], [7.805, 0.562, 6.108], [8.265, 0.832, 7.653], [9.174, 1.847, 10.902], [5.474, 2.555, 9.619], [7.031, 4.77, 9.429], [6.435, 10.212, 6.104], [4.238, 3.925, 7.311], [10.48, 8.618, 11.652], [4.31, 6.599, 7.192], [0.475, 8.74, 10.093], [3.308, 7.849, 6.902], [1.423, 3.262, 11.092], [1.157, 7.763, 8.983], [9.897, 0.785, 9.888], [7.058, 3.302, 5.791], [7.829, 8.709, 10.386], [0.233, 7.127, 12.287], [5.545, 3.432, 5.174], [0.199, 7.421, 7.688], [5.157, 2.089, 12.187], [0.924, 5.638, 17.939], [9.624, 7.414, 20.123], [4.149, 3.773, 22.304], [0.267, 3.775, 23.779], [2.36, 2.482, 15.553], [6.804, 8.558, 19.722], [5.564, 5.528, 21.822], [3.035, 5.522, 22.016], [2.709, 0.271, 23.827], [6.007, 4.482, 17.704], [6.813, 2.022, 23.405], [0.426, 5.977, 19.781], [8.286, 5.523, 22.017], [6.814, 9.021, 23.405], [3.485, 6.502, 12.04], [4.553, 1.794, 18.041], [9.275, 0.1, 20.075], [7.958, 7.271, 23.829], [5.518, 3.776, 23.777], [5.562, 2.025, 21.819], [5.64, 1.958, 19.781], [1.564, 9.02, 23.406], [3.66, 3.754, 16.422], [1.571, 3.312, 19.019], [1.563, 5.521, 23.407], [4.15, 7.273, 22.306], [1.664, 0.016, 19.605], [9.573, 4.413, 19.748], [1.563, 2.022, 23.405], [0.268, 0.275, 23.778], [4.133, 3.361, 20.121], [9.401, 3.772, 22.305], [9.4, 7.274, 22.305], [0.267, 7.277, 23.781], [0.313, 2.026, 21.821], [4.053, 0.396, 20.186], [2.061, 1.108, 17.134], [0.087, 9.228, 19.65], [7.684, 4.805, 18.764], [3.036, 9.022, 22.017], [6.914, 1.359, 16.736], [10.451, 3.562, 17.803], [7.959, 0.271, 23.828], [9.647, 1.782, 17.665], [5.578, 2.945, 16.478], [7.38, 2.719, 19.198], [2.708, 7.269, 23.829], [3.035, 2.024, 22.016], [7.187, 6.619, 19.386], [8.285, 9.023, 22.017], [8.089, 0.758, 18.355], [2.709, 3.772, 23.83], [1.83, 7.62, 19.835], [9.399, 0.273, 22.304], [6.625, 0.21, 19.779], [6.2, 5.454, 13.765], [0.709, 3.49, 15.94], [4.149, 0.273, 22.304], [5.517, 0.277, 23.778], [0.314, 5.527, 21.822], [8.286, 2.024, 22.015], [5.517, 7.276, 23.78], [3.199, 9.085, 19.511], [0.314, 9.026, 21.821], [7.563, 9.24, 18.021], [0.139, 9.171, 17.705], [6.814, 5.521, 23.406], [5.564, 9.026, 21.822], [4.888, 8.042, 19.465], [3.045, 9.134, 17.545], [7.959, 3.771, 23.829], [2.706, 1.742, 19.067], [9.7, 5.06, 13.56], [2.799, 5.018, 13.154], [5.237, 9.804, 16.026], [8.869, 4.759, 17.214], [3.658, 7.426, 13.622], [6.64, 3.951, 14.972], [8.365, 1.452, 12.18], [1.523, 9.886, 16.907], [3.735, 5.471, 18.389], [4.588, 4.541, 13.237], [3.216, 9.102, 13.66], [4.572, 1.837, 14.973], [4.347, 2.771, 13.5], [1.346, 4.724, 11.973], [0.135, 6.644, 15.646], [8.957, 2.525, 14.339], [2.536, 6.264, 14.371], [2.62, 3.297, 13.675]]}, "structure_after_r2SCAN": {"cell_angstrom": [10.5, 10.5, 29.0], "elements": "O Si Si O O Si Si O O Si O O Si O O O O O Si O O O O O O O O O Si O O Si O O O Si Si O O O Si O O O Si O O Si O O Si Si Si O Si O O O O Si O O Si Si Si O Si Si O O O O O O Hf O Hf Hf O O O O Hf Hf O Hf O O O O O O Hf Hf O O Hf Hf O O Hf O O Hf Hf O O O O Hf Hf O O Hf O O Hf O O O O O Hf O O Hf O Hf O Hf O O O O Hf O O O Hf O O O O Hf O Al Ra O Al O O Al Ra O O O Al O Ra Ra O O", "tags": "011101000001011010001111010101010000000011110111101000111001010111011001112211222121221112221211221122122221111211211122121212111222221211221121111111111111111111", "positions_angstrom": [[0.079, 10.281, 7.522], [10.226, 5.501, 12.165], [7.684, 5.612, 10.585], [0.916, 3.725, 9.648], [1.404, 2.57, 7.318], [6.834, 3.162, 9.032], [5.028, 10.358, 6.886], [2.867, 2.865, 5.208], [10.083, 4.404, 7.542], [9.795, 4.608, 5.93], [2.537, 8.238, 8.29], [8.101, 2.553, 9.858], [1.362, 2.436, 5.697], [8.849, 8.839, 11.613], [4.069, 0.34, 10.532], [9.0, 10.304, 5.363], [7.501, 7.137, 10.106], [5.268, 10.115, 8.465], [1.043, 3.939, 8.118], [8.203, 4.44, 5.579], [8.508, 9.24, 9.02], [6.98, 5.437, 12.03], [0.021, 2.486, 11.616], [0.76, 9.544, 12.605], [4.459, 1.349, 6.583], [1.084, 9.137, 15.251], [0.972, 0.906, 5.306], [4.209, 8.185, 10.236], [0.024, 10.211, 5.884], [1.828, 6.679, 10.011], [4.045, 9.175, 6.353], [4.391, 1.927, 10.738], [6.815, 3.069, 7.362], [0.403, 8.743, 5.363], [2.076, 5.134, 7.723], [9.358, 0.05, 8.574], [3.682, 5.298, 7.945], [0.218, 3.483, 5.17], [10.279, 6.094, 5.48], [7.656, 1.917, 5.243], [3.415, 6.77, 10.429], [1.834, 0.845, 14.233], [9.284, 5.3, 10.849], [2.871, 2.662, 10.907], [0.621, 7.326, 6.103], [4.037, 5.549, 9.529], [5.205, 7.107, 14.273], [4.965, 9.612, 9.976], [6.418, 9.459, 10.694], [2.228, 7.192, 5.893], [1.724, 9.791, 13.904], [4.264, 2.882, 6.054], [7.805, 0.562, 6.108], [8.265, 0.832, 7.653], [9.114, 1.79, 10.935], [5.398, 2.533, 9.588], [6.972, 4.739, 9.427], [6.435, 10.212, 6.104], [4.238, 3.925, 7.311], [10.45, 8.56, 11.629], [4.31, 6.599, 7.192], [0.444, 8.708, 10.072], [3.308, 7.849, 6.902], [1.35, 3.229, 11.088], [1.157, 7.752, 8.977], [9.886, 0.797, 9.878], [7.058, 3.302, 5.791], [7.808, 8.693, 10.362], [0.165, 7.071, 12.261], [5.545, 3.432, 5.174], [0.199, 7.421, 7.688], [5.078, 2.05, 12.164], [0.765, 5.513, 17.917], [9.54, 7.29, 20.091], [4.011, 3.644, 22.273], [0.129, 3.647, 23.748], [2.251, 2.398, 15.516], [6.693, 8.467, 19.625], [5.427, 5.399, 21.79], [2.897, 5.394, 21.985], [2.571, 0.143, 23.796], [5.868, 4.329, 17.759], [6.675, 1.893, 23.374], [0.345, 5.853, 19.759], [8.148, 5.394, 21.986], [6.676, 8.892, 23.374], [3.44, 6.487, 12.032], [4.448, 1.657, 18.01], [9.137, -0.062, 20.038], [7.82, 7.142, 23.797], [5.38, 3.647, 23.745], [5.424, 1.897, 21.788], [5.517, 1.839, 19.748], [1.426, 8.892, 23.375], [3.522, 3.643, 16.451], [1.446, 3.203, 19.018], [1.426, 5.393, 23.376], [4.012, 7.144, 22.275], [1.556, -0.096, 19.557], [9.446, 4.316, 19.724], [1.426, 1.893, 23.374], [0.13, 0.147, 23.747], [3.999, 3.226, 20.114], [9.263, 3.644, 22.274], [9.262, 7.146, 22.274], [0.129, 7.148, 23.75], [0.175, 1.898, 21.79], [3.929, 0.282, 20.159], [1.917, 1.024, 17.086], [-0.015, 9.112, 19.596], [7.579, 4.691, 18.727], [2.898, 8.893, 21.986], [6.828, 1.314, 16.687], [10.352, 3.465, 17.768], [7.821, 0.143, 23.796], [9.544, 1.669, 17.65], [5.447, 2.865, 16.45], [7.273, 2.602, 19.214], [2.57, 7.141, 23.798], [2.897, 1.896, 21.984], [7.107, 6.532, 19.318], [8.148, 8.894, 21.985], [7.954, 0.691, 18.304], [2.572, 3.643, 23.799], [1.749, 7.502, 19.792], [9.261, 0.145, 22.272], [6.51, 0.099, 19.761], [6.073, 5.401, 13.737], [0.591, 3.395, 15.905], [4.011, 0.145, 22.273], [5.379, 0.148, 23.746], [0.177, 5.398, 21.791], [8.148, 1.895, 21.984], [5.379, 7.147, 23.749], [3.101, 8.974, 19.417], [0.176, 8.897, 21.79], [7.38, 9.175, 17.916], [0.057, 9.048, 17.664], [6.676, 5.393, 23.375], [5.426, 8.897, 21.791], [4.784, 7.943, 19.396], [2.962, 9.066, 17.466], [7.822, 3.643, 23.798], [2.593, 1.642, 19.016], [9.613, 5.017, 13.539], [2.703, 4.979, 13.134], [5.206, 9.729, 15.87], [8.724, 4.607, 17.163], [3.564, 7.369, 13.639], [6.473, 3.928, 14.971], [8.346, 1.3, 12.202], [1.426, 9.793, 16.858], [3.618, 5.369, 18.431], [4.481, 4.488, 13.174], [3.177, 9.056, 13.695], [4.446, 1.786, 14.931], [4.236, 2.724, 13.467], [1.263, 4.701, 11.948], [0.014, 6.568, 15.61], [8.858, 2.483, 14.421], [2.423, 6.223, 14.327], [2.515, 3.265, 13.65]]}, "run_times": ["melt and quench of 2 cells with the learned potential PET-MAD, 64 runs (162 atoms): 1,942 to 4,843 s each on 4 vCPUs (AMD EPYC, Intel Xeon).", "r²SCAN relaxation, 128 runs (162 atoms): 213 to 3,487 s each on 16 vCPUs (AMD EPYC, Intel Xeon).", "HSE06 single point, 4 runs (162 atoms): 489 to 642 s each on 16 vCPUs (AMD EPYC)."]}